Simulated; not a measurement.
{"formula": "Ti6NiPt5", "space_group": "C2/m", "property": "orbital make-up of the electronic states", "method": {"name": "r²SCAN, with Löwdin's projections of the states", "program": "our DFT code", "known_error": "In our tests on 61 crystals, our DFT code and VASP agreed within 0.05 eV on a centre and 1 point on a share nine times in ten, but another choice of orbitals often changes a share by 10 to 60% of itself, and typically moves a centre by 0.1 eV, or by 0.3 for an early metal's d and 0.7 for a metal's p."}, "notes": ["Our DFT code projects the states on free atoms' orbitals, made orthogonal by Löwdin's method, and our own script averages over energy, so counts and shares are approximate.", "A shell's centre is the mean energy of the middle 80% of its filled states, over all its element's atoms, and its marks are the means around their 10% and 90% points. Its count includes its share of the bonds, so a formally empty shell has one too.", "Energies are from the Fermi level, and states are counted down to −12 eV, or −17 for Ti 3d. A shell may have gaps between its marks, so its centre is a mean and needn't be a level. Weight in a distant band can pull a mark far out, and the centre too.", "Densities of states are of both spins, and are converged to about 5%, except beside narrow peaks and in dips. Those at the Fermi level are averaged over about 0.1 eV, so beside a steep edge they take in its tail.", "The rest of the states lies in shells that aren't named, such as most elements' outer s, or in no orbital, as between the atoms. Most metals' empty p shells aren't projected on, so their neighbours' counts and shares take in part of that weight.", "These states are calculated without spin–orbit coupling, which would split Pt 5d.", "The remaining notes are on the crystal's structure and ground state.", "r²SCAN can give a metal moments that are too large, or that the real one lacks, and can choose the wrong order."], "values": {"filled_shells": {"Ti 3d": {"electrons_per_atom": 2.9, "centre_eV": -2.11, "lower_mark_eV": -5.3, "upper_mark_eV": -0.3}, "Ni 3d": {"electrons_per_atom": 8.8, "centre_eV": -2.06, "lower_mark_eV": -3.4, "upper_mark_eV": -1.2}, "Pt 5d": {"electrons_per_atom": 8.9, "centre_eV": -4.25, "lower_mark_eV": -5.8, "upper_mark_eV": -2.3}}, "states_at_the_fermi_level_per_eV_per_atom": 0.64, "mean_states_per_eV_per_atom_in_ranges_from_the_fermi_level": {"−1.5 to 0 eV": 0.79, "−0.3 to 0 eV": 0.66, "0 to 0.3 eV": 0.69, "0 to 1.5 eV": 1.0}, "shares_at_the_fermi_level_percent": {"Ti 3d": 68, "Pt 5d": 14, "Ni 3d": 7, "the rest": 11}, "states_at_the_fermi_level_per_eV_per_atom_of_its_element": {"Ti 3d": 0.86, "Ni 3d": 0.56, "Pt 5d": 0.22}}, "structure": {"cell": {"a": 13.572, "b": 5.601, "c": 4.753, "beta": 91.57}, "sites": [["Ti", "4g", 0, 0.2456, 0], ["Ti", "8j", 0.1644, 0.2474, 0.6645], ["Ni", "2c", 0, 0, 0.5], ["Pt", "2d", 0, 0.5, 0.5], ["Pt", "4i", 0.1646, 0, 0.1716], ["Pt", "4i", 0.3332, 0, 0.8335]], "relaxed_in": "r²SCAN", "starting_structure": "a calculated one from the Alexandria database"}, "ground_state": {"method": "r²SCAN", "program": "our DFT code", "energy_above_hull_meV_per_atom": 36, "magnetic_order": "antiferromagnetic"}, "notes_on_the_results": {"notes": ["Within 1.5 eV of the Fermi level the density of states, per eV and atom and averaged over about 0.1 eV, is highest (1.39) at +1.20 eV. Within 1.5 eV of the Fermi level it is lowest (0.64) at the Fermi level."]}, "run_times": {"this_property": ["Our DFT code, r²SCAN single point with density of states (24 atoms, 8×8×8 k-mesh, 14×14×14 k-mesh for the density of states, spin-polarised): 17 min on 16 vCPUs (Intel Xeon)."]}}